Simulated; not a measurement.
{"formula": "CrTiVO6", "space_group": "P4_2nm", "property": "band gap", "method": {"name": "HSE06, without phonons or spin–orbit coupling", "program": "dft", "known_error": "In our tests on 44 magnetic insulators of 3d metals, HSE06 missed the measured gap, mostly an edge of absorption, by 0.7 eV on average, and was usually too wide."}, "notes": ["The least direct gap is taken within one spin.", "HSE06's band edges were sought on its k-mesh, at points where the ground state's bands lie at or near their edges, and where its own levels pointed to a narrower gap. So a place that symmetry doesn't fix is usually taken from those bands, and is only rough.", "Coordinates of k are in the reciprocal axes of the conventional cell.", "The remaining notes are on the crystal's structure and ground state.", "r²SCAN+U can choose the wrong magnetic order, or give one to a crystal that really has none."], "structure": {"cell": {"a": 4.545, "c": 8.716}, "sites": [["Cr", "2a", 0, 0, 0], ["Ti", "2a", 0, 0, 0.3275], ["V", "2a", 0, 0, 0.6636], ["O", "4c", 0.1932, 0.1932, 0.511], ["O", "4c", 0.1927, 0.1927, 0.8279], ["O", "4c", 0.2019, 0.2019, 0.1706]], "relaxed_in": "r²SCAN+U (U = 1 eV on Cr, 1.4 eV on Ti and 1 eV on V)", "starting_structure": "a calculated one from the Alexandria database"}, "values": {"band_gap_eV": 1.81, "gap_type": "indirect", "valence_top_at": "A", "conduction_bottom_at": "near k = (0.2, 0, 0)", "least_direct_gap_eV": 1.93, "least_direct_gap_at": "near k = (0.2, 0.2, 0)", "sizes_of_the_largest_moments_within_atomic_spheres_μB": {"Cr": 2.38, "V": 0.12}}, "ground_state": {"method": "r²SCAN+U", "program": "dft", "energy_above_hull_meV_per_atom": 52, "band_gap_eV": 0.74, "magnetic_order": "ferromagnetic"}, "notes_on_the_results": {"notes": ["Both edges belong to the majority spin."]}, "run_times": {"this_property": ["HSE06 single point with band energies (18 atoms, 75 k-points, bands at 7 k-points, spin-polarised): 63 s on 16 vCPUs (AMD EPYC)."]}}